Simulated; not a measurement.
{"formula": "Sr2Ag2IrO6", "space_group": "C2/m", "property": "magnetic ordering temperature, exchange couplings and magnons", "method": {"name": "r²SCAN fit to collinear orders' energies, with a classical Monte Carlo", "program": "The DFT code and UppASD 6.0.2", "known_error": "On insulators in our tests, it came within a quarter of the measured ordering temperature for 8 of 17, and was mostly too high."}, "notes": ["The couplings are from the energies of collinear orders, with the relaxed crystal held. 10 runs were made, in cells of up to 22 atoms. The k-meshes have 45 to 60 points.", "They are fitted to E = −Σ J e·e over pairs of unit vectors, so a positive J favours parallel spins. There are 5 couplings, out to 8.5 Å, which take in those of longer bonds. They have as many terms as there are energies, so nothing tests the fit.", "The Curie–Weiss temperature is much rougher than an ordering temperature, and can have the wrong sign where couplings compete.", "A coupling's neighbours are the number of such pairs that an atom of its first site has, on average.", "With the same couplings, quantum spins S would have mean-field and Curie–Weiss temperatures (S + 1)/S times as large as these classical ones.", "The values leave out spin–orbit coupling.", "The remaining notes are on the crystal's structure and ground state.", "The magnetic orders were compared without spin–orbit coupling, which is strong on Ir, and can change which is lowest.", "r²SCAN can choose the wrong magnetic order, or give one to a crystal that really has none."], "caution": "Some of these results are doubtful; see the notes after them.", "values": {"neel_temperature_K": 28, "mean_field_temperature_K": 56, "curie_weiss_temperature_K": -72, "model_keeps_the_order": true, "magnon_bandwidth_meV": 11, "fastest_magnon_speed_km_per_s": 7.8, "mean_spins_with_what_they_induce_μB": {"Ir": 3.0}, "chief_couplings": [{"pair": "Ir–Ir", "distance_Å": 6.07, "neighbours": 2, "spins": "parallel", "J_meV": -0.82}, {"pair": "Ir–Ir", "distance_Å": 6.11, "neighbours": 4, "spins": "opposed", "J_meV": -1.68}, {"pair": "Ir–Ir", "distance_Å": 6.17, "neighbours": 2, "spins": "opposed", "J_meV": -4.94}, {"pair": "Ir–Ir", "distance_Å": 8.33, "neighbours": 2, "spins": "opposed", "J_meV": 0.03}, {"pair": "Ir–Ir", "distance_Å": 8.52, "neighbours": 4, "spins": "parallel", "J_meV": -0.11}]}, "structure": {"cell": {"a": 6.068, "b": 10.602, "c": 6.169, "beta": 94.2}, "sites": [["Ag", "4g", 0, 0.1373, 0], ["Sr", "4h", 0, 0.335, 0.5], ["Ir", "2c", 0, 0, 0.5], ["O", "4i", 0.2745, 0, 0.6667], ["O", "8j", 0.1184, 0.1361, 0.3233]], "relaxed_in": "r²SCAN", "starting_structure": "a calculated one from the Alexandria database"}, "ground_state": {"method": "r²SCAN", "program": "dft", "energy_above_hull_meV_per_atom": 102, "magnetic_order": "antiferromagnetic"}, "notes_on_the_results": {"notes": ["All of one atom's couplings add up to: Ir +14.5 meV. In such a sum each counts as positive where it favours this order. In the model, parallel spins lie 17 meV per spin above this order, with the structure held.", "Cooled in UppASD, the model ends in a spiral or canted state, 0.01 meV per spin below this order. That gain is only 0.1% of the cooled state's energy. In that state the Ir–Ir pairs at 6.07 Å that are parallel in this order have a mean cosine of +0.71, and the Ir–Ir pairs at 6.11 Å that are opposed in this order have a mean cosine of −0.92. That is so near to this order that it counts as the same.", "The magnons are from linear spin-wave theory without anisotropy. The long waves' speed in the slowest direction couldn't be settled.", "The remaining notes are on the crystal's structure and ground state.", "Without a U, the gap in r²SCAN of a compound with moments on an open d shell can be several times too narrow."]}, "run_times": {"this_property": ["r²SCAN single point, 10 runs (22 atoms, spin-polarised): from 11 s (48 k-points) to 23 s (60 k-points) on 16 vCPUs (AMD EPYC), summing to 2.7 min.", "UppASD, classical Heisenberg Monte Carlo temperature scan with the model's ground state and spin waves (2 spins and 14 couplings per cell, supercells of some thousands of spins): 78 s on 16 vCPUs (AMD EPYC).", "Together these used 64 vCPU-minutes."]}}